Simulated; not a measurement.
{"formula": "Ti4WAl3", "space_group": "P4/mmm", "property": "Bader charges", "method": {"name": "r²SCAN, with Bader's analysis of the density", "program": "our DFT code", "known_error": "In our tests on over 100 crystals, our DFT code's and VASP's mean charges of an element differed by 0.01 e in the median, and by about 0.3 e at most, in perchlorates, where our DFT code's match a calculation with all the electrons."}, "notes": ["Sites are numbered by element in the order of the structure's list, and are given only where an element's atoms differ by 0.05 e or more.", "A Bader charge is not an oxidation state: in a salt it's usually smaller, and in an alloy it also counts how the atoms share the space.", "Our own script averages the atoms' charges, and gives any maximum of the density on a bond between two like atoms of a non-metal or metalloid to those atoms.", "Electrons between the atoms, as in an electride, count as an atom's unless the density has a maximum there.", "The values leave out spin–orbit coupling."], "caution": "The crystal's structure or ground state is in some doubt; see the notes after the results.", "structure": {"cell": {"a": 4.509, "c": 6.273}, "sites": [["Ti", "4i", 0, 0.5, 0.2456], ["W", "1a", 0, 0, 0], ["Al", "1b", 0, 0, 0.5], ["Al", "1c", 0.5, 0.5, 0], ["Al", "1d", 0.5, 0.5, 0.5]], "relaxed_in": "r²SCAN", "starting_structure": "a calculated one from the Alexandria database"}, "values": {"mean_charges_e": {"Ti": 0.99, "W": -1.95, "Al": -0.67}, "charges_of_unlike_sites_e": {"Al1": -0.55, "Al2": -0.42, "Al3": -1.05}, "mean_basin_volumes_Å3": {"Ti": 11.7, "W": 25.7, "Al": 18.3}}, "ground_state": {"method": "r²SCAN", "program": "our DFT code", "energy_above_hull_meV_per_atom": 35, "magnetic_order": "ferromagnetic", "kind_of_order_is_decided_in_this_method": false}, "notes_on_the_results": {"notes": ["The remaining notes are on the crystal's structure and ground state.", "The crystal's relaxation moved far from the starting structure.", "The crystal's relaxation began in space group Pmma with 16 atoms in the primitive cell, and ended within 0.03 Å of the higher symmetry of space group P4/mmm.", "The magnetic order is undecided, since the lowest states are too close to rank with confidence. DFT often gives a metal weak moments that the real one lacks, so this one's may not be real."]}, "run_times": {"this_property": ["Our DFT code, r²SCAN single point with Bader charges (16 atoms, 336 k-points, spin-polarised): 65 s on 16 vCPUs (AMD EPYC)."]}}